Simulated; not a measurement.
{"formula": "NiPt5P", "space_group": "P4/mmm", "property": "magnetic moments under pressure", "method": {"name": "r²SCAN, from cells of slightly less and more volume with the shape and atoms relaxed, at 0 K", "program": "dft", "known_error": "In our tests of r²SCAN on three strongly magnetic metals, the net moment's fall with pressure was within 12% of the measured one in two of them, but three times too small in YFe₂, and in 29 crystals whose d ln m/d ln V was 1 or more, another meta-GGA found no magnetic order in half, and typically differed by a factor of two in the rest."}, "notes": ["The values leave out spin–orbit coupling.", "The remaining notes are on the crystal's structure and ground state.", "r²SCAN can give a metal moments that are too large, or that the real one lacks, and can choose the wrong order."], "caution": "Some of these results are doubtful; see the notes after them.", "values": {"hydrostatic_bulk_modulus_GPa": 237}, "structure": {"cell": {"a": 3.877, "c": 6.887}, "sites": [["Ni", "1a", 0, 0, 0], ["Pt", "1c", 0.5, 0.5, 0], ["Pt", "4i", 0, 0.5, 0.2883], ["P", "1d", 0.5, 0.5, 0.5]], "relaxed_in": "r²SCAN", "starting_structure": "a calculated one from the Alexandria database"}, "ground_state": {"method": "r²SCAN", "program": "dft", "energy_above_hull_meV_per_atom": 30, "magnetic_order": "antiferromagnetic"}, "notes_on_the_results": {"notes": ["With 2% less and more volume (steps of 0.02 in ln V), and the shape and atoms relaxed, in the same magnetic order, the pressure changes by +4.99 and −4.50 GPa, which is a bulk modulus of 237 GPa. Each 1% of volume changes a by 0.32% and c by 0.36%.", "The integral of the spin density's size, which is 0.23 μB per atom, changes by −1.63% when squeezed and by +1.65% when stretched, so d ln m/d ln V is 0.82.", "Its elastic constants didn't settle whether the structure is mechanically stable, and these results are for it with its symmetry kept."]}, "run_times": {"this_property": ["r²SCAN relaxation in a fixed cell, 5 runs (14 atoms, 567 k-points, spin-polarised, 2 steps): 52 s to 1.7 min each on 16 vCPUs (AMD EPYC), summing to 6.0 min."]}}